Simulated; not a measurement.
{"formula": "Fr2NaEuF6", "space_group": "Fm-3m", "property": "relaxed structure and formation energy", "method": {"name": "r²SCAN", "program": "dft", "known_error": "On oxides and halides in our tests, it missed measured formation enthalpies by 0.07 eV per atom and volumes by 1% on average."}, "notes": ["DFT took every step of the relaxation. No distortion of lower symmetry was looked for, except any that an order of spins or orbitals brings, so the crystal may be unstable against one.", "The values with spin–orbit coupling rest on a further run, with no atom moved and the spins started along c. All the others leave it out.", "The hull is built from a list of measured and predicted phases of these elements, in the same method. Most of those were relaxed by a learned potential and then loosely by DFT, which in a few left the potential's cell as it was.", "Our list of phases has no other structure of this formula, so none was compared.", "Nearly all the compounds of Fr from which the hull is built are copies of like elements' compounds, so a missing competing phase is likelier than usual.", "r²SCAN puts Eu's filled 4f levels too high, which narrows the gap of a compound of divalent Eu or closes it, and its volume can be 5% too small. It also binds trivalent Eu too weakly, by about 0.6 eV for each Eu atom beyond its usual error, in our test against measurement.", "Francium has no stable isotope, so this crystal is radioactive.", "Beside the open 4f shell of trivalent Ce, Eu or Yb, the gap in r²SCAN usually opens at the 4f levels, and was 4 to 8 times too narrow in our tests on five oxides.", "With spin–orbit coupling a gap in r²SCAN is usually too narrow, so it needn't be nearer the real one than the gap without.", "r²SCAN can choose the wrong magnetic order, or give one to a crystal that really has none."], "caution": "Some of these results are doubtful; see the notes after them.", "structure": {"cell": {"a": 9.207}, "sites": [["Fr", "8c", 0.25, 0.25, 0.25], ["Na", "4a", 0, 0, 0], ["Eu", "4b", 0.5, 0.5, 0.5], ["F", "24e", 0.257, 0, 0]], "relaxed_in": "r²SCAN", "before_relaxation": {"source": "a guess, made by putting other elements into another crystal's structure, with its cell estimated from like compounds, by learned potentials and a fit to DFT's volumes", "space_group": "Fm-3m", "cell": {"a": 9.212}, "sites": [["Fr", "8c", 0.25, 0.25, 0.25], ["Na", "4a", 0, 0, 0], ["Eu", "4b", 0.5, 0.5, 0.5], ["F", "24e", 0.2544, 0, 0]]}}, "values": {"formation_energy_eV_per_atom": -3.349, "energy_above_hull_meV_per_atom": 0, "band_gap_eV": 0.94, "gap_is_direct": false, "least_direct_gap_eV": 0.95, "density_g_per_cm3": 6.26, "volume_Å3_per_atom": 19.51, "magnetic_order": "ferromagnetic", "kind_of_order_is_decided_in_this_method": false, "net_moment_μB_per_formula_unit": 6.0, "formation_energy_with_spin_orbit_eV_per_atom": -3.357, "band_gap_with_spin_orbit_eV": 0.83, "dimensions_of_bonding": 3, "is_polar": false, "nearest_neighbours_Å": {"Eu–F": 2.24, "Na–F": 2.37, "Fr–F": 3.26}, "neighbours": {"Fr": "12 F at 3.26 Å [FrF₁₂ cuboctahedron]", "Na": "6 F at 2.37 Å [NaF₆ octahedron]", "Eu": "6 F at 2.24 Å [EuF₆ octahedron]", "F": "1 Eu at 2.24 Å, 1 Na at 2.37 Å and 4 Fr at 3.26 Å"}, "shortest_distances_of_other_pairs_Å": {"Fr–Na": 3.99, "Fr–Eu": 3.99}, "lowest_mixture_of_other_formulas": [{"formula": "NaEuF4", "space_group": "I4_1/amd", "share_of_atoms": 0.6, "formation_energy_eV_per_atom": -3.683, "structure_is_by_analogy": true}, {"formula": "FrF", "space_group": "Fm-3m", "share_of_atoms": 0.4, "formation_energy_eV_per_atom": -2.761, "structure_is_by_analogy": true}], "energy_above_that_mixture_meV_per_atom": -35}, "notes_on_the_results": {"notes": ["The lowest orders that were compared lie within 1 meV per magnetic atom of each other, so in this method the crystal would order only below about 10 K, if at all, unless other pairs of spins couple more strongly.", "Through its 6 F, Na shares corners with 6 Eu. Through its 6 F, Eu shares corners with 6 Na. That count leaves out Fr.", "The formation energy is relative to bcc Fr (a calculated form, as the solid has never been made), bcc Na, distorted bcc Eu (antiferromagnetic in r²SCAN) and F₂ molecules.", "The relaxed crystal is itself among the listed phases, one built by analogy with a form of Cs₂NaSmF₆.", "Its Eu has a moment of about 6 μB, which marks it as trivalent, or nearly so. The real trivalent ion has no moment in its ground state, since its orbital moment, which is left out here, cancels its spin. r²SCAN also puts its one empty majority-spin 4f level at or just above the Fermi level, which closes any real gap or makes it far too narrow.", "The magnetic order is undecided, since the lowest states are too close to rank with confidence.", "A distortion to a lower symmetry strains the crystal by up to 0.5% and shifts atoms by up to 0.02 Å, which is averaged out in the structure that is given.", "The band gap is indirect, from Γ to L. Both edges of the gap belong to the majority spin. The least direct gap within one spin lies at L."]}, "run_times": {"relaxation_and_ground_state": ["r²SCAN single point, 12 runs (spin-polarised): from 9 s (10 atoms, 5×5×5 k-mesh, light settings) to 81 s (10 atoms, 8×8×8 k-mesh) on 4 vCPUs, summing to 5.6 min.", "r²SCAN single point, 6 runs (20 atoms, spin-polarised): from 12 s (64 k-points, light settings) to 46 s (96 k-points) on 16 vCPUs, summing to 2.2 min.", "r²SCAN relaxation, 3 runs (spin-polarised): from 33 s (10 atoms, 98 k-points, 9 steps) to 47 s (10 atoms, 6×6×6 k-mesh, 5 steps) on 16 vCPUs, summing to 1.9 min.", "r²SCAN single point with band energies, 2 runs (10 atoms, 6×6×6 k-mesh, spin-polarised): 8 s (bands at 34 k-points) and 13 s (bands at 92 k-points) on 16 vCPUs (AMD EPYC).", "r²SCAN single point with band energies (10 atoms, 4×4×4 k-mesh, bands at 14 k-points, spin-polarised): 30 s on 4 vCPUs (Intel Xeon).", "r²SCAN+SOC single point with band energies, 2 runs (10 atoms, 4×4×4 k-mesh): 1.9 min (bands at 14 k-points) and 3.9 min (with a search for the band edges over many further k-points) on 16 vCPUs.", "Together these used 3.1 vCPU-hours."]}}